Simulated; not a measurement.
{"formula": "BeSiP2", "space_group": "I-42d", "property": "point defect", "of": {"defect": "Li on Be's site"}, "method": {"name": "HSE06 supercell at one k-point, with the atoms held where r²SCAN left them after a search in PBEsol, and corrected for its size", "program": "VASP 6.6.1, with our DFT code for the band gap and the permittivities, and pydefect 0.10.1 for the correction"}, "notes": ["Charges from +1 to −1 were calculated, in a supercell of 48 atoms whose images lie 9.6 Å apart. There, at one mean-value k-point, away from Γ, VASP relaxed seven defect structures with PBEsol, and then, with r²SCAN, the best at each charge that the defect held. A relaxation stops, often at its first step in the second functional, once it is predicted to gain under 4 meV more in the first or 8 meV in the second, and that gain is counted. One that runs out of steps may have up to 50 meV left. The size correction (after Kumagai and Oba) uses a static permittivity of 9.7 to 10.1 by axis.", "Only the nearest neighbours are listed, so longer bonds may be left out.", "The remaining notes are on the crystal's structure and ground state.", "The gap in r²SCAN is typically 20 to 30% too narrow, by our tests."], "caution": "Some of these results are doubtful; see the notes after them.", "structure": {"cell": {"a": 5.117, "c": 10.201}, "sites": [["Be", "4a", 0, 0, 0], ["Si", "4b", 0, 0, 0.5], ["P", "8d", 0.2367, 0.25, 0.125]], "relaxed_in": "r²SCAN", "starting_structure": "a calculated one from the Alexandria database"}, "values": {"host_band_gap_eV": 1.87, "stable_charges": [0, -1], "transition_levels": [{"charges": "0/-1", "above_valence_band_eV": null, "below_conduction_band_eV": null}]}, "ground_state": {"method": "r²SCAN", "program": "our DFT code", "energy_above_hull_meV_per_atom": 0, "magnetic_order": "none"}, "notes_on_the_results": {"notes": ["VASP then ran HSE06 on two of the defect's structures and on the perfect cell, with the atoms held. Those are the states that were stable in r²SCAN or might become so, and the hybrid hasn't tested any other charge. The valence-band top is the perfect cell's highest level, moved by r²SCAN's step from its k-point to the true top, and the gap of 1.9 eV is HSE06's by our DFT code.", "A carrier is widely spread in the hybrid. In so small a cell its exchange with itself and the size correction then make its level too deep, so that isn't settled. In our tests such acceptors came out 0.15 to 0.35 eV deeper than measured.", "As the Fermi level rises through the gap, the defect's charge goes from 0 to −1. (0/−1) isn't settled, and came out 0.35 eV above the valence-band top and 1.52 eV below the conduction-band bottom. No positive state was found to be stable in the gap.", "Counting from the valence-band top, the study from r²SCAN's energies, in the same gap, has (0/−1) shallow, about 0.09 eV from the valence-band top by a hydrogen-like model.", "At a charge of −1, it has 4 P at 2.31 Å, where Be had 4 P at 2.17 Å. At a charge of 0, with one unpaired electron and 35% of the atoms' spin on three P, it has 4 P at 2.30 to 2.34 Å, where Be had 4 P at 2.17 Å.", "At a charge of 0 a carrier has a wide orbital, which in so small a cell gains up to 0.16 eV too much by exchange with itself, so it may be bound that much less."], "on_the_method": {"known_error": "Only two deep acceptors' levels were checked, which were 0.06 and 0.13 eV deeper than measured."}}, "run_times": {"this_property": ["Our DFT code, r²SCAN single point (8 atoms, 75 k-points): 4 s on 4 vCPUs (Intel Xeon 6975P-C).", "Our DFT code, HSE06 single point with band energies (8 atoms, 147 k-points, bands at 2 k-points): 4.2 min on 16 vCPUs (Intel Xeon).", "Our DFT code, r²SCAN single point with band energies (8 atoms, 147 k-points, bands at 4 k-points): 6 s on 4 vCPUs (Intel Xeon).", "Our DFT code, r²SCAN DFPT Γ-point phonons, permittivity and Born charges with their ground state (8 atoms, 200 k-points, 600-point k-mesh for the density and further k-points of its own for the field's response): 17 s on 16 vCPUs (AMD EPYC).", "pydefect, finite-size charge corrections, 7 runs: 2 to 3 s each on 4 vCPUs (AMD EPYC), summing to 19 s.", "Its runs, timed or not, include those on the perfect crystal, and the semilocal search for the defect's structures."]}}